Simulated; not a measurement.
{"formula": "La4Ce3NdN8", "space_group": "R-3m", "property": "band gap", "method": {"name": "HSE06, without phonons or spin–orbit coupling", "program": "our DFT code", "known_error": "In our tests HSE06 closed several narrow gaps, of up to 0.3 eV, and an optical one of 0.75 eV. A zero can also be false where the real crystal has a lower symmetry."}, "notes": ["The calculation keeps the crystal's symmetry, so it could miss a gap that needs orbitals or charges to order, or atoms to pair.", "The remaining notes are on the crystal's structure and ground state.", "Nd is calculated as trivalent, with its 4f electrons held in the core, so their moment and levels are left out. Its PAW file is pslibrary's, regenerated with an added f projector that was set by agreement with VASP.", "r²SCAN leaves the 4f electron of trivalent Ce at the Fermi level, which can make an insulator a metal. A partly filled 4f shell has several states in r²SCAN, and a calculation can end in one that is up to 0.1 eV per atom above the lowest.", "r²SCAN can give a metal moments that are too large, or that the real one lacks, and can choose the wrong order."], "caution": "Some of these results are doubtful; see the notes after them.", "values": {"band_gap_eV": 0.0}, "structure": {"cell": {"a": 7.322, "c": 18.025}, "sites": [["La", "3a", 0, 0, 0], ["La", "9e", 0.5, 0, 0], ["Ce", "9d", 0.5, 0, 0.5], ["Nd", "3b", 0, 0, 0.5], ["N", "6c", 0, 0, 0.2442], ["N", "18h", 0.1637, 0.8363, 0.0882]], "relaxed_in": "r²SCAN", "starting_structure": "a calculated one from the Alexandria database"}, "ground_state": {"method": "r²SCAN", "program": "our DFT code", "energy_above_hull_meV_per_atom": 3, "band_gap_eV": 0.0, "magnetic_order_without_the_4f_moments_of_Nd": "antiferromagnetic", "kind_of_order_is_decided_in_this_method": false}, "notes_on_the_results": {"notes": ["HSE06 loses the moments that r²SCAN has, so its result is for a state without any.", "The remaining notes are on the crystal's structure and ground state.", "The magnetic order is undecided, since the lowest states are too close to rank with confidence."]}, "run_times": {"this_property": ["Our DFT code, HSE06 single point with band energies (32 atoms, 32 k-points, bands at 3 k-points, spin-polarised): 8.5 min on 32 vCPUs (Intel Xeon).", "Our DFT code, PBEsol+U single point, 2 runs (32 atoms, 4 k-points, spin-polarised): 70 s to 12 min each on 4 vCPUs (Intel Xeon).", "Our DFT code, PBEsol+U search for the lowest filling of the orbitals (32 atoms, 4 k-points, spin-polarised, light settings): 23 min on 4 vCPUs (Intel Xeon).", "Our DFT code, HSE06 single point with band energies, with its SCF unconverged, 2 runs (32 atoms, 32 k-points, bands at 3 k-points, spin-polarised): 15 to 21 min each on 32 vCPUs (Intel Xeon).", "Together these used 26 vCPU-hours."]}}